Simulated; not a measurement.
{"formula": "Mg2AuGa", "space_group": "P2_1/m", "property": "optical response and colour of a metal", "method": {"name": "r²SCAN", "program": "dft", "known_error": "In our tests on 21 metals, its reflectance near 633 nm missed the measured one by 4 percentage points in the median, but by 19 to 28 in copper, TiN and AuAl₂, and in an earlier test by 38 in VN."}, "notes": ["The spectrum is that of independent particles, without local fields or spin–orbit coupling. The free electrons' damping isn't calculated, but taken as 0.1 eV. The transitions between bands are smeared by 0.1 eV, and their lifetimes, which would smooth peaks and dips, are left out.", "A reflectance is a flat surface's at normal incidence, and the colour is that of its mirror reflection in daylight. They and ε are means over polarisations. The film is free-standing and has that mean ε, and the sunlight is AM1.5G. The sphere is far smaller than the wavelength, and a value for a range is a mean over photon energy. The dip is the lowest clear local minimum from 390 to 750 nm, and its place is only rough.", "r²SCAN puts the filled d bands of Au too high, so any transitions from them begin too low, in a true metal by some tenths of an eV.", "The lowest plasmon is taken as the first energy at which ε₁ rises through zero with an ε₂ under 2, or under 5 if that zero is sharp. The strongest peak of energy loss can lie far higher. Over 8 eV ε₁ often grazes zero, so the plasmon can be many eV wide, and another zero could have counted. Its energy hasn't been tested against measurement."], "structure": {"cell": {"a": 5.455, "b": 4.368, "c": 6.528, "beta": 107.41}, "sites": [["Mg", "2e", 0.1543, 0.25, 0.4217], ["Mg", "2e", 0.2129, 0.25, 0.9214], ["Au", "2e", 0.6275, 0.25, 0.3071], ["Ga", "2e", 0.6641, 0.25, 0.7661]], "relaxed_in": "r²SCAN", "starting_structure": "a calculated one from the Alexandria database"}, "values": {"unscreened_plasma_energy_of_free_electrons_eV": 6.49, "least_unscreened_plasma_energy_over_polarisations_eV": 5.15, "polarisation_of_plasmon_and_onset": "in the direction in which the crystal conducts best", "lowest_plasmon_eV": 12.99, "interband_onset_eV": null, "reflectance_percent": {"450 nm": 65, "550 nm": 67, "633 nm": 65, "650 nm": 66}, "permittivity_at_633_nm": {"ε1": -8.2, "ε2": 18}, "dip_in_reflectance": {"wavelength_nm": 480, "reflectance_percent": 63}, "interband_ε2": {"0.5 eV": 97, "0.75 eV": 41, "1 eV": 27, "1.25 eV": 20, "1.5 eV": 19, "2 eV": 18, "3 eV": 14, "5 eV": 3.2}, "plasmonic_quality_−ε1/ε2_at_633_nm": 0.45, "colour_CIELAB": {"L*": 85, "a*": -1, "b*": 1, "C*": 1}, "sunlight_absorbed_by_an_opaque_piece_percent": 28, "daylight_through_a_10_nm_film_percent": 22, "width_of_hyperbolic_range_eV": 0.0, "absorption_of_a_small_sphere_in_water_um2_per_um3": {"400 to 700 nm": 14, "700 to 1350 nm": 4.0}, "mean_interband_ε2_from_800_to_2500_nm": 35}, "ground_state": {"method": "r²SCAN", "program": "dft", "energy_above_hull_meV_per_atom": 6, "magnetic_order": "none"}, "notes_on_the_results": {"notes": ["The free electrons' plasma energy is 6.49 eV (7.4 along b, 6.7 at 5° from c and 5.2 nearly perpendicular to the bc plane). The plasmon is given for light polarised in the direction in which the crystal conducts best. With the transitions between bands, the lowest plasmon lies at 12.99 eV, where that polarisation's ε₁ rises through zero and ε₂, with the free electrons' part, is 0.75.", "For light polarised in the direction in which the crystal conducts best, the ε₂ of the transitions between bands is already over 1 at 0.3 eV, the lowest energy that is looked at, so no onset is given. A clear window, in which it stays under 1 just above the plasmon, is looked for only where the plasmon lies under 5 eV.", "At 633 nm, by axis, ε is −21 + 16i at 4° from c, −8.4 + 14i along b and 5.1 + 25i nearly perpendicular to the bc plane. Depending on the polarisation, the reflectance runs from 54 to 79%, a contrast of 25 points.", "The absorption of a small sphere of it in water has no strong, clear peak between 0.5 and 5 eV, but rises to 152 μm² per μm³ by 5 eV. The sphere's plasmon needs ε₁ near −3.5 and a small ε₂.", "From 1.34 eV to 2.25 eV, ε₁ is negative for one polarisation and positive for another. But to count as hyperbolic it has to be larger in size than ε₂ in both, and no such range is 0.05 eV wide. Within that stretch it comes nearest at 2.00 eV, where ε is −21 + 15i at 4° from c and 5.4 + 25i nearly perpendicular to the bc plane."]}, "run_times": {"this_property": ["r²SCAN single point with independent-particle optics (8 atoms, 420 k-points, 44 empty bands): 36 min on 4 vCPUs (AMD EPYC)."]}}